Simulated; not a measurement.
{"formula": "La2IrSi2", "space_group": "C2/m", "property": "optical response and colour of a metal", "method": {"name": "r²SCAN", "program": "dft", "known_error": "In our tests on 21 metals, its reflectance near 633 nm missed the measured one by 4 percentage points in the median, but by 19 to 28 in copper, TiN and AuAl₂, and in an earlier test by 38 in VN."}, "notes": ["The spectrum is that of independent particles, without local fields or spin–orbit coupling. The free electrons' damping isn't calculated, but taken as 0.1 eV. The transitions between bands are smeared by 0.1 eV, and their lifetimes, which would smooth peaks and dips, are left out.", "A reflectance is a flat surface's at normal incidence, and the colour is that of its mirror reflection in daylight. They and ε are means over polarisations. The film is free-standing and has that mean ε, and the sunlight is AM1.5G. The sphere is far smaller than the wavelength, and a value for a range is a mean over photon energy.", "r²SCAN misplaces the f levels of La, so the transitions from or to them are unreliable.", "The lowest plasmon is taken as the first energy at which ε₁ rises through zero with an ε₂ under 2, or under 5 if that zero is sharp. The strongest peak of energy loss can lie far higher. Over 8 eV ε₁ often grazes zero, so the plasmon can be many eV wide, and another zero could have counted. Its energy hasn't been tested against measurement."], "structure": {"cell": {"a": 11.287, "b": 4.248, "c": 11.026, "beta": 117.75}, "sites": [["La", "4i", 0.1079, 0, 0.3994], ["La", "4i", 0.2881, 0, 0.8581], ["Ir", "4i", 0.4541, 0, 0.1928], ["Si", "4i", 0.0353, 0, 0.9128], ["Si", "4i", 0.3994, 0, 0.3855]], "relaxed_in": "r²SCAN", "starting_structure": "a calculated one from the Alexandria database"}, "values": {"unscreened_plasma_energy_of_free_electrons_eV": 2.49, "least_unscreened_plasma_energy_over_polarisations_eV": 1.91, "polarisation_of_plasmon_and_onset": "in the direction in which the crystal conducts best", "lowest_plasmon_eV": 14.1, "interband_onset_eV": null, "reflectance_percent": {"450 nm": 43, "550 nm": 45, "633 nm": 48, "650 nm": 49}, "permittivity_at_633_nm": {"ε1": 1.5, "ε2": 16}, "interband_ε2": {"0.5 eV": 50, "0.75 eV": 34, "1 eV": 24, "1.25 eV": 20, "1.5 eV": 20, "2 eV": 15, "3 eV": 14, "5 eV": 9.6}, "colour_CIELAB": {"L*": 73, "a*": 3, "b*": 2, "C*": 3}, "sunlight_absorbed_by_an_opaque_piece_percent": 50, "daylight_through_a_10_nm_film_percent": 32, "width_of_hyperbolic_range_eV": 0.0, "absorption_of_a_small_sphere_in_water_um2_per_um3": {"400 to 700 nm": 16, "700 to 1350 nm": 6.2}, "mean_interband_ε2_from_800_to_2500_nm": 27}, "ground_state": {"method": "r²SCAN", "program": "dft", "energy_above_hull_meV_per_atom": 48, "magnetic_order": "none"}, "notes_on_the_results": {"notes": ["The free electrons' plasma energy is 2.49 eV (2.8 along b, 2.6 at 11° from c and 1.9 at 39° from a). The plasmon is given for light polarised in the direction in which the crystal conducts best. That polarisation's ε₁ first rises through zero at 1.17 eV, but with an ε₂ of 26 that is too damped to count as a plasmon. The lowest zero that is sharp, or has little loss, is the plasmon at 14.10 eV.", "For light polarised in the direction in which the crystal conducts best, the ε₂ of the transitions between bands is already over 1 at 0.3 eV, the lowest energy that is looked at, so no onset is given. A clear window, in which it stays under 1 just above the plasmon, is looked for only where the plasmon lies under 5 eV.", "At 633 nm, by axis, ε is −1.1 + 17i at 15° from c, −0.47 + 15i along b and 6.0 + 14i at 13° from a. Depending on the polarisation, the reflectance runs from 42 to 52%, a contrast of 10 points.", "The absorption of a small sphere of it in water has no strong, clear peak between 0.5 and 5 eV, but rises to 50 μm² per μm³ by 5 eV. The sphere's plasmon needs ε₁ near −3.5 and a small ε₂.", "From 0.3 eV, the lowest energy that is looked at, to 1.40 eV, ε₁ is negative for one polarisation and positive for another, and that is the widest of several such stretches. But to count as hyperbolic it has to be larger in size than ε₂ in both, and no such range is 0.05 eV wide. Within that stretch it comes nearest at 0.64 eV, where ε is −20 + 43i along c and 11 + 29i perpendicular to the bc plane."]}, "run_times": {"this_property": ["r²SCAN single point with independent-particle optics (10 atoms, 288 k-points, 144-point k-mesh for the optics, 172 bands, k·p interpolation between the k-points): 44 s on 16 vCPUs (AMD EPYC)."]}}